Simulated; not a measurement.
{"material": "amorphous SiO₂/largely crystalline HfO₂ with an oxide layer of 50% Ge and 50% Nb", "family": "dipole layers between amorphous silica and largely crystalline hafnia", "design": {"dopant": "Nb", "codopant": "Ge", "share": 50}, "added_cations_1e14_per_cm2": {"Ge": 3.63, "Nb": 3.63}, "method": "Learned potentials made this structure. NEP89 quenched the two films, and PET-MAD relaxed them, and then, with every mass set to 25 u, melted the middle of the stack at 5000 K, held it at 3200 K for 4.5 ps, cooled it to 1400 K in 9 ps and then to 100 K, and relaxed it. r²SCAN at 500 eV (PAW, Γ point, dipole correction) then relaxed it for up to 12 steps, towards 0.12 eV/Å. Atoms tagged 0 stayed where the potentials put them, and those tagged 2 moved as one body. The undoped stacks' and crystalline oxides' values were calculated beforehand in the DFT code, with the same PAW files. A threshold shift is the vacuum step of a blank, which is the same stack with a layer of HfO₂, less this stack's.", "check_against_measurements": "This method missed its check: for six elements, differences between mean shifts were 0.32 V off, where 0.25 was allowed and predicting no change gives 0.44. That supports a large change's direction, and not its size. The other quantities are unchecked. No measured shift was compared for Ge. No measured shift was compared for Nb.", "limits": "There is no silicon channel, gate metal or fixed charge, and the layer was put at the interface by hand. The potentials have no explicit long-range electrostatics. PET-MAD's energies favour large dipoles more than r²SCAN's do, so it probably exaggerates differences between layers. The slab's free faces can set its gap. The melt's height is fixed by an assumed volume for each oxide, which the added thickness mostly repeats.", "note": "This is one small glass. Its step scatters from glass to glass by 0.6 to 1.2 V, depending on the layer, so only the mean of many is a prediction. A state's shares are as the DFT code divides it among the atoms, and another division would give other shares.", "zero_of_the_shifts": "The blank only adds HfO₂ to HfO₂, which should shift nothing, yet its vacuum step lies 0.26 ± 0.05 V from that of the stack with no layer, for an unknown cause. So the zero of these shifts is unsure by about that much, and those from the blank were mostly more negative than the measured ones. This layer's mean shift is negative from the blank and positive from the stack with no layer, so the calculation doesn't show which way it moves a threshold.", "threshold_shift_of_all_cells_V": {"mean": -0.135, "standard_error": 0.064, "cells": 125, "mean_from_the_stack_with_no_layer": 0.124}, "r2SCAN": {"vacuum_step_hafnia_less_silica_eV": -1.55, "slab_gap_eV": 3.464, "highest_filled_state_shares": {"O": 0.95, "Si": 0.0, "Hf": 0.01, "Ge": 0.03, "Nb": 0.01}, "lowest_empty_state_shares": {"O": 0.34, "Si": 0.02, "Hf": 0.02, "Ge": 0.03, "Nb": 0.59}, "threshold_shift_V": 0.155, "largest_force_left_eV_per_angstrom": 0.047, "dopants": {"Ge": {"effective_coordination_number": 3.96, "oxygen_bond_angstrom": 1.761, "share_of_its_oxygens_on_Si": 0.23, "share_of_its_oxygens_on_Hf": 0.23}, "Nb": {"effective_coordination_number": 4.97, "oxygen_bond_angstrom": 1.924, "share_of_its_oxygens_on_Si": 0.39, "share_of_its_oxygens_on_Hf": 0.22}}, "Si_O_Si_bridges": 43, "oxygens_on_one_Si": 10, "O_O_bonds": 0}, "structure_from_the_learned_potentials": {"cell_angstrom": [10.5, 10.5, 30.0], "elements": "O O Si O Si O O O O O Si Si O O O O O O O Si O O Si O O O O O Si O O O O Si O Si O Si O O Si O O O Si O O O Si O Si Si Si Si Si O O O O O O O O O Si Si Si Si O Si O Si O O O Hf O O O O O O O Hf Hf O O O O O Hf Hf O O O O O O Hf Hf O O Hf O Hf O O Hf Hf O Hf Hf O O Hf O Hf O O Hf O O O O O O Hf O Hf O O Hf O O O Hf O Hf Hf O O Hf Hf O O O O O O Ge Ge O O Nb O Nb O Ge O Ge O O Nb O Nb O O O O O", "tags": "11101100100001111100010011001010101110101001101101000000001100000111111121221212111222211121221111211111122112211222122221212222112211121122211211111111111111111111111111", "positions_angstrom": [[0.402, 2.036, 12.971], [0.024, 4.679, 10.086], [2.054, 0.519, 9.744], [2.556, 7.418, 8.945], [10.427, 1.326, 11.614], [7.672, 0.138, 13.066], [2.048, 0.667, 8.118], [3.734, 3.728, 6.184], [1.496, 9.554, 10.076], [0.396, 8.59, 7.9], [4.088, 7.032, 8.595], [5.14, 9.681, 7.066], [4.251, 5.845, 7.507], [10.083, 10.307, 12.105], [4.151, 8.852, 11.559], [7.084, 2.651, 12.641], [0.464, 7.218, 10.297], [1.859, 5.921, 12.131], [7.866, 5.01, 7.795], [4.957, 4.532, 6.869], [5.914, 10.472, 8.267], [8.371, 10.422, 9.328], [1.022, 4.642, 8.758], [4.654, 8.32, 7.805], [6.681, 1.169, 10.667], [6.48, 8.876, 10.438], [7.579, 8.41, 8.096], [7.849, 2.363, 8.535], [8.985, 9.694, 13.129], [9.134, 9.117, 6.024], [9.122, 0.419, 18.815], [1.551, 3.405, 7.846], [7.017, 4.093, 10.224], [1.189, 8.236, 9.249], [5.97, 7.163, 12.337], [1.142, 5.797, 10.719], [3.888, 5.338, 14.077], [7.139, 3.821, 8.615], [2.83, 3.082, 13.289], [9.204, 5.132, 5.652], [1.306, 2.968, 13.897], [6.347, 9.361, 5.99], [3.873, 10.435, 6.393], [2.27, 5.151, 9.686], [5.359, 7.901, 11.078], [7.524, 7.031, 5.909], [5.084, 4.115, 12.108], [1.023, 1.531, 10.446], [2.306, 0.413, 6.534], [3.406, 0.665, 10.651], [7.704, 5.474, 6.247], [7.001, 9.549, 9.09], [0.225, 5.644, 6.04], [2.143, 3.384, 6.304], [7.676, 8.526, 6.471], [5.615, 3.677, 8.086], [6.231, 4.824, 5.84], [2.024, 1.841, 5.801], [4.9, 6.813, 9.967], [9.125, 1.971, 10.905], [0.423, 7.21, 5.584], [0.58, 5.734, 7.634], [1.295, 9.807, 5.869], [1.266, 4.502, 5.476], [0.193, 8.676, 6.309], [4.26, 3.847, 13.484], [6.688, 3.988, 11.801], [8.058, 1.418, 9.831], [7.633, 5.128, 12.467], [6.655, 1.133, 12.297], [5.148, 0.68, 12.641], [3.884, 10.387, 12.009], [9.14, 6.976, 22.69], [2.127, 0.622, 18.905], [7.391, 9.729, 24.463], [5.643, 8.44, 24.084], [3.871, 0.426, 20.833], [2.145, 4.456, 22.5], [4.076, 8.454, 20.284], [3.894, 2.046, 24.522], [8.844, 6.206, 14.65], [9.175, 2.892, 18.794], [1.672, 9.5, 15.707], [9.147, 3.197, 24.088], [0.392, 0.612, 22.989], [5.648, 4.448, 22.503], [0.396, 2.046, 24.517], [5.608, 3.142, 18.665], [0.441, 3.063, 20.624], [7.452, 5.591, 20.832], [9.141, 8.441, 24.082], [9.077, 9.56, 20.334], [3.888, 9.73, 24.458], [7.392, 7.288, 24.51], [3.712, 3.133, 20.266], [4.297, 7.313, 17.222], [3.809, 5.608, 20.837], [7.103, 8.433, 20.145], [7.392, 5.857, 22.984], [7.415, 1.827, 18.864], [7.424, 0.407, 20.836], [1.505, 3.182, 18.207], [5.652, 9.76, 20.443], [7.69, 6.368, 17.128], [2.151, 9.603, 20.335], [3.89, 7.29, 24.51], [3.892, 4.486, 24.455], [2.061, 4.32, 20.356], [0.285, 1.665, 19.158], [0.388, 9.731, 24.454], [3.891, 5.859, 22.984], [7.588, 6.752, 19.076], [9.319, 5.618, 19.016], [7.396, 2.044, 24.524], [3.893, 0.612, 22.996], [0.394, 4.487, 24.451], [3.719, 6.891, 19.076], [5.646, 9.699, 22.505], [2.143, 6.979, 22.686], [5.647, 3.194, 24.09], [2.145, 1.726, 22.701], [5.63, 5.969, 19.086], [5.642, 6.972, 22.693], [0.353, 0.394, 20.795], [2.14, 9.702, 22.5], [9.145, 4.451, 22.5], [2.145, 3.198, 24.086], [5.646, 1.723, 22.708], [3.941, 1.658, 18.919], [1.286, 2.583, 15.484], [9.143, 1.727, 22.704], [7.394, 0.609, 22.997], [0.443, 5.659, 20.884], [0.401, 8.431, 20.723], [7.089, 2.287, 16.86], [2.141, 8.442, 24.079], [3.072, 7.483, 14.48], [5.601, 4.368, 20.331], [0.392, 5.861, 22.978], [7.397, 4.485, 24.458], [9.136, 9.702, 22.503], [9.137, 4.191, 20.399], [0.399, 7.045, 19.275], [0.393, 7.291, 24.506], [6.394, 7.036, 14.855], [5.21, 5.005, 16.362], [0.625, 7.363, 14.081], [10.369, 7.401, 16.697], [9.507, 9.542, 14.686], [0.266, 8.521, 15.361], [9.188, 6.039, 16.349], [9.965, 4.503, 16.622], [4.727, 9.016, 15.31], [1.827, 5.936, 14.041], [5.158, 3.03, 14.558], [4.682, 6.813, 15.506], [2.067, 5.691, 18.871], [1.134, 3.935, 16.638], [3.996, 2.124, 16.957], [3.14, 9.291, 14.722], [7.322, 3.125, 20.464], [5.641, 0.51, 18.846], [7.569, 6.76, 13.364], [2.052, 8.215, 18.841], [5.473, 3.153, 16.449], [9.188, 8.113, 18.932], [2.021, 5.289, 15.935], [2.834, 10.256, 13.27], [8.566, 8.192, 12.65], [0.644, 4.45, 13.847]]}, "structure_after_r2SCAN": {"cell_angstrom": [10.5, 10.5, 30.0], "elements": "O O Si O Si O O O O O Si Si O O O O O O O Si O O Si O O O O O Si O O O O Si O Si O Si O O Si O O O Si O O O Si O Si Si Si Si Si O O O O O O O O O Si Si Si Si O Si O Si O O O Hf O O O O O O O Hf Hf O O O O O Hf Hf O O O O O O Hf Hf O O Hf O Hf O O Hf Hf O Hf Hf O O Hf O Hf O O Hf O O O O O O Hf O Hf O O Hf O O O Hf O Hf Hf O O Hf Hf O O O O O O Ge Ge O O Nb O Nb O Ge O Ge O O Nb O Nb O O O O O", "tags": "11101100100001111100010011001010101110101001101101000000001100000111111121221212111222211121221111211111122112211222122221212222112211121122211211111111111111111111111111", "positions_angstrom": [[0.361, 2.281, 12.949], [0.013, 4.678, 10.078], [1.994, 0.546, 9.731], [2.556, 7.418, 8.945], [10.386, 1.457, 11.65], [7.573, 0.31, 13.047], [2.048, 0.667, 8.118], [3.734, 3.728, 6.184], [1.484, 9.564, 10.08], [0.396, 8.59, 7.9], [4.088, 7.032, 8.595], [5.14, 9.681, 7.066], [4.251, 5.845, 7.507], [10.042, 10.459, 12.196], [4.088, 8.973, 11.501], [6.918, 2.798, 12.628], [0.408, 7.225, 10.244], [1.799, 6.077, 12.104], [7.866, 5.01, 7.795], [4.957, 4.532, 6.869], [5.914, 10.472, 8.267], [8.347, 10.442, 9.385], [1.022, 4.642, 8.758], [4.654, 8.32, 7.805], [6.621, 1.255, 10.646], [6.454, 8.906, 10.436], [7.579, 8.41, 8.096], [7.849, 2.363, 8.535], [8.872, 9.867, 13.146], [9.134, 9.117, 6.024], [8.822, 1.237, 18.91], [1.551, 3.405, 7.846], [6.964, 4.163, 10.227], [1.189, 8.236, 9.249], [5.84, 7.268, 12.358], [1.103, 5.826, 10.699], [3.751, 5.703, 14.075], [7.139, 3.821, 8.615], [2.697, 3.419, 13.403], [9.204, 5.132, 5.652], [1.134, 3.295, 13.918], [6.347, 9.361, 5.99], [3.873, 10.435, 6.393], [2.255, 5.165, 9.699], [5.287, 7.985, 11.067], [7.524, 7.031, 5.909], [4.974, 4.354, 12.133], [0.951, 1.544, 10.44], [2.306, 0.413, 6.534], [3.371, 0.774, 10.561], [7.704, 5.474, 6.247], [7.001, 9.549, 9.09], [0.225, 5.644, 6.04], [2.143, 3.384, 6.304], [7.676, 8.526, 6.471], [5.615, 3.677, 8.086], [6.231, 4.824, 5.84], [2.024, 1.841, 5.801], [4.876, 6.851, 9.982], [9.062, 2.052, 10.936], [0.423, 7.21, 5.584], [0.58, 5.734, 7.634], [1.295, 9.807, 5.869], [1.266, 4.502, 5.476], [0.193, 8.676, 6.309], [4.133, 4.197, 13.52], [6.58, 4.16, 11.808], [8.027, 1.447, 9.858], [7.514, 5.28, 12.54], [6.546, 1.276, 12.269], [5.049, 0.796, 12.604], [3.812, 10.512, 11.927], [8.805, 7.91, 22.756], [1.791, 1.406, 19.012], [7.056, 10.663, 24.53], [5.308, 9.374, 24.15], [3.542, 1.303, 20.92], [1.81, 5.39, 22.567], [3.759, 9.326, 20.244], [3.559, 2.98, 24.589], [8.645, 6.538, 14.793], [8.819, 3.704, 18.977], [1.525, 9.862, 15.642], [8.812, 4.131, 24.155], [0.057, 1.546, 23.056], [5.313, 5.382, 22.57], [0.061, 2.98, 24.584], [5.299, 3.937, 18.772], [0.146, 3.964, 20.69], [7.163, 6.516, 20.878], [8.806, 9.375, 24.149], [8.75, 10.393, 20.389], [3.553, 10.664, 24.524], [7.057, 8.222, 24.577], [3.381, 4.032, 20.344], [3.865, 7.814, 17.129], [3.473, 6.527, 20.888], [6.8, 9.311, 20.187], [7.057, 6.791, 23.05], [7.075, 2.636, 19.082], [7.088, 1.305, 20.894], [1.263, 3.835, 18.242], [5.31, 10.593, 20.517], [7.428, 7.046, 17.185], [1.831, 10.427, 20.399], [3.554, 8.224, 24.576], [3.557, 5.42, 24.522], [1.744, 5.222, 20.464], [-0.043, 2.502, 19.273], [0.053, 10.665, 24.521], [3.556, 6.793, 23.05], [7.277, 7.599, 19.103], [9.016, 6.423, 19.028], [7.061, 2.978, 24.591], [3.558, 1.546, 23.062], [0.059, 5.421, 24.518], [3.372, 7.716, 19.042], [5.311, 10.633, 22.572], [1.808, 7.913, 22.752], [5.312, 4.128, 24.157], [1.81, 2.66, 22.768], [5.316, 6.837, 19.138], [5.307, 7.906, 22.76], [0.022, 1.278, 20.905], [1.805, 10.636, 22.566], [8.81, 5.385, 22.567], [1.81, 4.132, 24.152], [5.31, 2.657, 22.775], [3.583, 2.498, 19.033], [1.008, 2.989, 15.526], [8.808, 2.661, 22.771], [7.059, 1.543, 23.063], [0.107, 6.571, 20.943], [0.067, 9.309, 20.729], [6.83, 2.902, 17.036], [1.806, 9.376, 24.146], [2.924, 7.847, 14.36], [5.263, 5.246, 20.383], [0.056, 6.795, 23.045], [7.062, 5.419, 24.525], [8.801, 10.636, 22.57], [8.816, 5.07, 20.488], [0.076, 7.882, 19.273], [0.058, 8.225, 24.572], [6.23, 7.439, 14.824], [5.044, 5.568, 16.403], [0.458, 7.647, 14.13], [10.186, 7.861, 16.81], [9.326, 9.788, 14.719], [0.13, 8.843, 15.385], [8.933, 6.527, 16.52], [9.722, 4.984, 16.73], [4.563, 9.423, 15.235], [1.688, 6.25, 14.003], [5.045, 3.461, 14.641], [4.507, 7.245, 15.475], [1.735, 6.494, 18.906], [0.876, 4.401, 16.615], [3.707, 2.807, 17.05], [2.971, 9.632, 14.636], [6.973, 4.043, 20.61], [5.281, 1.334, 18.95], [7.436, 6.955, 13.406], [1.727, 9.038, 18.874], [5.247, 3.715, 16.53], [8.864, 8.948, 18.95], [1.827, 5.686, 15.894], [2.683, 10.473, 13.118], [8.45, 8.364, 12.668], [0.465, 4.768, 13.809]]}, "run_times": ["melt and quench of 2 cells with the learned potential PET-MAD, 64 runs (170 atoms): 2,487 to 5,472 s each on 4 vCPUs (AMD EPYC, Intel Xeon).", "r²SCAN relaxation, 128 runs (170 atoms): 121 to 1,749 s each on 16 vCPUs (AMD EPYC, Intel Xeon).", "HSE06 single point, 4 runs (170 atoms): 461 to 986 s each on 16 vCPUs (AMD EPYC, Intel Xeon)."]}